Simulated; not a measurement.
{"formula": "In2Si2O7", "space_group": "Fd-3m", "property": "Bader charges", "method": {"name": "r²SCAN, with Bader's analysis of the density", "program": "our DFT code", "known_error": "In our tests on over 100 crystals, our DFT code's and VASP's mean charges of an element differed by 0.01 e in the median, and by about 0.3 e at most, in perchlorates, where our DFT code's match a calculation with all the electrons."}, "notes": ["Sites are numbered by element in the order of the structure's list, and are given only where an element's atoms differ by 0.05 e or more.", "A Bader charge is not an oxidation state: in a salt it's usually smaller, and in an alloy it also counts how the atoms share the space.", "Our own script averages the atoms' charges, and gives any maximum of the density on a bond between two like atoms of a non-metal or metalloid to those atoms.", "The remaining notes are on the crystal's structure and ground state.", "A real form can lie above another if it is made at high pressure or temperature. DFT can also misrank two forms, as r²SCAN puts rutile above anatase, and hcp Co above bcc.", "The gap in r²SCAN is typically 20 to 30% too narrow, by our tests."], "caution": "The crystal's structure or ground state is in some doubt; see the notes after the results.", "structure": {"origin_choice": 2, "cell": {"a": 9.432}, "sites": [["In", "16c", 0, 0, 0], ["Si", "16d", 0.5, 0.5, 0.5], ["O", "8a", 0.125, 0.125, 0.125], ["O", "48f", 0.4289, 0.125, 0.125]], "relaxed_in": "r²SCAN", "starting_structure": "a measured one from the Crystallography Open Database"}, "values": {"mean_charges_e": {"In": 2.03, "Si": 3.33, "O": -1.53}, "charges_of_unlike_sites_e": {"O1": -1.28, "O2": -1.58}, "mean_basin_volumes_Å3": {"In": 10.9, "Si": 2.6, "O": 11.1}}, "ground_state": {"method": "r²SCAN", "program": "our DFT code", "energy_above_hull_meV_per_atom": 113, "magnetic_order": "none"}, "notes_on_the_results": {"notes": ["The remaining notes are on the crystal's structure and ground state.", "The crystal lies 113 meV per atom above another structure of this formula, a measured one (COD 8101227) in space group C2/m."]}, "run_times": {"this_property": ["Our DFT code, r²SCAN single point with Bader charges (22 atoms, 6×6×6 k-mesh): 27 s on 4 vCPUs (Intel Xeon)."]}}